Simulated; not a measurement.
{"formula": "MgAuF6", "space_group": "C2/c", "property": "orbital make-up of the electronic states", "method": {"name": "r²SCAN, with Löwdin's projections of the states", "program": "our DFT code", "known_error": "In our tests on 61 crystals, our DFT code and VASP agreed within 0.05 eV on a centre and 1 point on a share nine times in ten, but another choice of orbitals often changes a share by 10 to 60% of itself, and typically moves a centre by 0.1 eV, or by 0.3 for an early metal's d and 0.7 for a metal's p."}, "notes": ["Our DFT code projects the states on free atoms' orbitals, made orthogonal by Löwdin's method, and our own script averages over energy, so counts and shares are approximate.", "A shell's centre is the mean energy of the middle 80% of its filled states, over all its element's atoms, and its marks are the means around their 10% and 90% points. Its count includes its share of the bonds, so a formally empty shell has one too.", "What a shell has below the lowest energy that is counted, as in the 2s bands of N, O and F, is left out, so its count can be short.", "Energies are from the valence-band top, and states are counted down to −12 eV. A shell may have gaps between its marks, so its centre is a mean and needn't be a level. Weight in a distant band can pull a mark far out, and the centre too.", "The shares of the highest filled and the lowest empty state are means over any states that are degenerate with them. Those within 0.3 eV can differ, since a flatter band nearby can outweigh that state.", "The rest of the states lies in shells that aren't named, such as most elements' outer s, or in no orbital, as between the atoms. Most metals' empty p shells aren't projected on, so their neighbours' counts and shares take in part of that weight.", "These states are calculated without spin–orbit coupling, which would split Au 5d.", "The remaining notes are on the crystal's structure and ground state.", "r²SCAN can choose the wrong magnetic order, or give one to a crystal that really has none."], "caution": "The crystal's structure or ground state is in some doubt; see the notes after the results.", "values": {"filled_shells": {"Au 5d": {"electrons_per_atom": 8.3, "centre_eV": -4.8, "lower_mark_eV": -7.4, "upper_mark_eV": -1.2}, "F 2p": {"electrons_per_atom": 5.6, "centre_eV": -3.35, "lower_mark_eV": -6.2, "upper_mark_eV": -1.6}}, "shares_within_0.3_eV_of_the_valence_band_top_percent": {"F 2p": 56, "Au 5d": 40, "the rest": 4}, "shares_within_0.3_eV_of_the_conduction_band_bottom_percent": {"F 2p": 49, "Au 5d": 46, "the rest": 4}, "shares_of_the_highest_filled_state_percent": {"F 2p": 57, "Au 5d": 39, "the rest": 3}, "shares_of_the_lowest_empty_state_percent": {"F 2p": 47, "Au 5d": 47, "the rest": 6}}, "structure": {"cell": {"a": 4.888, "b": 8.642, "c": 9.437, "beta": 90.93}, "sites": [["Mg", "4e", 0, 0.3241, 0.25], ["Au", "4a", 0, 0, 0], ["F", "8f", 0.1579, 0.1549, 0.3762], ["F", "8f", 0.177, 0.4863, 0.3783], ["F", "8f", 0.1836, 0.1723, 0.8692]], "relaxed_in": "r²SCAN", "starting_structure": "a calculated one from the Alexandria database"}, "ground_state": {"method": "r²SCAN", "program": "our DFT code", "energy_above_hull_meV_per_atom": 72, "magnetic_order": "antiferromagnetic"}, "notes_on_the_results": {"notes": ["The remaining notes are on the crystal's structure and ground state.", "The crystal's relaxation began in space group P-31c with 16 atoms in the primitive cell, and didn't keep that symmetry.", "Without a U, the gap in r²SCAN of a compound with moments on an open d shell can be several times too narrow."]}, "run_times": {"this_property": ["Our DFT code, r²SCAN single point with density of states (16 atoms, 108 k-points, 1,014-point k-mesh for the density of states, spin-polarised): 72 s on 16 vCPUs (AMD EPYC)."]}}